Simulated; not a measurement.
{"formula": "Ba6Zn5", "space_group": "Immm", "property": "relaxed structure and formation energy", "method": {"name": "r²SCAN", "program": "dft", "known_error": "On alloys and other crystals with few anions or none in our tests, it missed measured formation enthalpies by 0.05 eV per atom and volumes by 1.5% on average. Its competing phases and elements may have used any of our builds. Put on one zero, their energies agreed within 0.13 meV per atom in nine of ten, but about one magnetic run in fifty ended in another state."}, "notes": ["A learned potential took the relaxation's first steps, and DFT finished it. No distortion of lower symmetry was looked for, except any that an order of spins or orbitals brings, so the crystal may be unstable against one.", "The hull is built from a list of measured and predicted phases of these elements, in the same method. Most of those were relaxed by a learned potential and then loosely by DFT, which in a few left the potential's cell as it was.", "The states at the Fermi level are averaged over about 0.1 eV.", "A label such as Ba1 counts that element's sites, in the structure's order.", "The formation energy is relative to bcc Ba and hcp Zn.", "Our list of phases has no other structure of this formula, so none was compared."], "caution": "Some of these results are doubtful; see the notes after them.", "values": {"formation_energy_eV_per_atom": -0.139, "energy_above_hull_meV_per_atom": 41, "cohesive_energy_eV_per_atom": 1.92, "band_gap_eV": 0.0, "states_at_fermi_level_per_eV_per_atom": 0.84, "unenhanced_sommerfeld_coefficient_mJ_per_K2_per_mol_of_atoms": 1.97, "density_g_per_cm3": 4.69, "volume_Å3_per_atom": 37.08, "magnetic_order": "ferromagnetic", "kind_of_order_is_decided_in_this_method": false, "net_moment_μB_per_formula_unit": 0.47, "dimensions_of_bonding": 3, "is_polar": false, "nearest_neighbours_Å": {"Ba–Zn": 3.44}, "neighbours": {"Ba1": "6 Zn (2 at 3.50, 2 at 3.51 and 2 at 3.62 Å) and 6 Ba (1 at 3.98, 4 at 4.10 and 1 at 4.18 Å)", "Ba2": "7 Zn at 3.44 to 3.56 Å and 6 Ba at 4.02 to 4.13 Å", "Zn1": "8 Ba (4 at 3.51 and 4 at 3.54 Å) [cube]", "Zn2": "8 Ba (2 at 3.50, 4 at 3.52 and 2 at 3.53 Å)", "Zn3": "8 Ba (2 at 3.44, 4 at 3.56 and 2 at 3.62 Å)"}, "lowest_mixture_of_other_formulas": [{"formula": "Ba2Zn", "space_group": "I4/mmm", "share_of_atoms": 0.545, "formation_energy_eV_per_atom": -0.149, "structure_is_from": "the Materials Project"}, {"formula": "Ba2Zn3", "space_group": "Immm", "share_of_atoms": 0.455, "formation_energy_eV_per_atom": -0.215, "structure_is_from": "Alexandria"}], "energy_above_that_mixture_meV_per_atom": 41}, "structure": {"cell": {"a": 5.784, "b": 8.158, "c": 17.288}, "sites": [["Ba", "4g", 0, 0.2438, 0], ["Ba", "8l", 0, 0.2534, 0.3318], ["Zn", "2b", 0, 0.5, 0.5], ["Zn", "4i", 0, 0, 0.1664], ["Zn", "4j", 0.5, 0, 0.3294]], "relaxed_in": "r²SCAN", "before_relaxation": {"source": "a guess, made by putting other elements into a known structure and scaling its cell", "space_group": "Immm", "cell": {"a": 5.827, "b": 8.174, "c": 17.379}, "sites": [["Ba", "4g", 0, 0.2451, 0], ["Ba", "8l", 0, 0.2526, 0.3323], ["Zn", "2b", 0, 0.5, 0.5], ["Zn", "4i", 0, 0, 0.1657], ["Zn", "4j", 0.5, 0, 0.3328]]}}, "notes_on_the_results": {"notes": ["The magnetic order is undecided, since no order with opposed spins was tried. DFT often gives a metal weak moments that the real one lacks, so this one's may not be real."]}, "run_times": {"relaxation_and_ground_state": ["The learned potential PET-MAD, first guess at the structure, which DFT may not use (11 atoms): 14 s on 4 vCPUs (AMD EPYC).", "r²SCAN single point, 4 runs (11 atoms): from 15 s (72 k-points, light settings) to 69 s (24 k-points, spin-polarised) on 4 vCPUs (AMD EPYC), summing to 3.0 min.", "r²SCAN relaxation, 3 runs (11 atoms): from 7 s (240 k-points, 3 steps) to 47 s (240 k-points, spin-polarised, 3 steps) on 16 vCPUs (AMD EPYC), summing to 92 s.", "r²SCAN single point with band energies (11 atoms, 240 k-points, bands at 116 k-points, spin-polarised): 67 s on 16 vCPUs (AMD EPYC).", "Together these used 55 vCPU-minutes."]}}